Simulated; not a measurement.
{"formula": "SrTaSbO6", "space_group": "P-31c", "property": "spin–orbit splittings at the band edges", "method": {"name": "r²SCAN with spin–orbit coupling", "program": "dft", "known_error": "In our tests on 11 semiconductors with no atom heavier than tellurium, r²SCAN's split-off energies were typically 5% under the measured ones (in Carrier and Wei, arXiv:cond-mat/0403409), while its gaps are usually too narrow, and its spin splittings have had only one test against measurement (Sakano et al., arXiv:1205.3005)."}, "notes": ["The bands, and so the gap, were made self-consistent with spin–orbit coupling, with no atom moved.", "The crystal has an inversion, which with time reversal keeps every level twofold, so no band's spins are split.", "Coordinates of k are in the reciprocal axes of the conventional cell.", "The remaining notes are on the crystal's structure and ground state.", "In a wide-gap oxide of Ti, V, Nb, Ta, Mo or W, the gap in r²SCAN is typically 0 to 15% below the measured edge of absorption, by our tests."], "values": {"r²SCAN_gap_without_the_coupling_eV": 3.77, "r²SCAN_gap_with_the_coupling_eV": 3.76, "valence_top_at": "M", "conduction_bottom_at": "near k = (0.01, 0, 0)", "valence_spin_splitting_meV": 0, "valence_spin_splitting_coefficient_α_eV_Å": 0, "conduction_spin_splitting_meV": 0, "conduction_spin_splitting_coefficient_α_eV_Å": 0}, "structure": {"cell": {"a": 5.327, "c": 10.644}, "sites": [["Sr", "2b", 0, 0, 0], ["Ta", "2c", "1/3", "2/3", 0.25], ["Sb", "2d", "2/3", "1/3", 0.25], ["O", "12i", -0.0009, 0.3811, 0.1468]], "relaxed_in": "r²SCAN", "starting_structure": "a calculated one from the Alexandria database"}, "ground_state": {"method": "r²SCAN", "program": "dft", "energy_above_hull_meV_per_atom": 54, "magnetic_order": "none"}, "notes_on_the_results": {"notes": ["Without the coupling, neither edge is a threefold level that lies clear of the other bands, so no split-off energy is given."]}, "run_times": {"this_property": ["r²SCAN+SOC single point with band energies (18 atoms, 48 k-points, with a search for the band edges): 4.4 min on 16 vCPUs (Intel Xeon)."]}}